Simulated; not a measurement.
{"formula": "KTlHgSe2", "space_group": "Pccm", "property": "electric field gradients and quadrupole couplings", "method": {"name": "r²SCAN+rVV10", "program": "dft", "known_error": "These runs use's own PAW data, which differ from the ground state's."}, "notes": ["The gradients are for atoms at rest. Vzz is the tensor's principal value of largest size. A coupling is the size of eQVzz/h, for the isotope's tabulated quadrupole moment Q (Stone, IAEA, INDC(NDS)-0833, 2021).", "Spin–orbit coupling is left out, which can move the gradients at and beside Tl and Hg. In our tests it moved some heavy elements' by next to nothing, and Bi's in Bi₂Se₃ by over half.", "We haven't compared a gradient at Tl and Hg with measurement, so the known error doesn't cover it.", "The remaining notes are on the crystal's structure and ground state.", "The gap in r²SCAN+rVV10 is typically 20 to 30% too narrow, by our tests.", "With spin–orbit coupling a gap in r²SCAN+rVV10 is usually too narrow, so it needn't be nearer the real one than the gap without."], "structure": {"cell": {"a": 6.747, "b": 7.366, "c": 8.35}, "sites": [["K", "2e", 0, 0, 0.25], ["Tl", "2h", 0.5, 0.5, 0.25], ["Hg", "2c", 0, 0.5, 0], ["Se", "4q", 0.2433, 0.2556, 0]], "relaxed_in": "r²SCAN+rVV10", "starting_structure": "a calculated one from the Alexandria database"}, "values": {"sites": {"K": {"Vzz_1e21_V_per_m2": 0.93, "asymmetry": 0.43, "isotope": "39K", "quadrupole_coupling_size_MHz": 1.36, "highest_NQR_line_MHz": 0.702}, "Tl": {"Vzz_1e21_V_per_m2": -5.96, "asymmetry": 0.05}, "Hg": {"Vzz_1e21_V_per_m2": -74.0, "asymmetry": 0.04, "Vzz_axis": "towards a neighbouring Se", "isotope": "201Hg", "quadrupole_coupling_size_MHz": 692, "highest_NQR_line_MHz": 346}, "Se": {"Vzz_1e21_V_per_m2": 32.3, "asymmetry": 0.04}}}, "ground_state": {"method": "r²SCAN+rVV10", "program": "dft", "energy_above_hull_meV_per_atom": 128, "magnetic_order": "none"}, "notes_on_the_results": {"notes": ["Among the atoms of Hg, Vzz lies along 2 different directions."]}, "run_times": {"this_property": ["r²SCAN+rVV10 single point with electric field gradients (10 atoms, 96 k-points): 45 s on 4 vCPUs (Intel Xeon)."]}}